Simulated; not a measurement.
{"formula": "TbIrGe2", "space_group": "Immm", "property": "plasma frequency and Fermi velocity", "method": {"name": "r²SCAN", "program": "Our DFT code and BoltzTraP2 26.3.1", "known_error": "In our tests on 28 metals, its plasma frequencies missed the measured ones by 13% in the median and were mostly too high, most of all in the magnets Fe and FeSn, at 1.7 and 2.6 times the measured."}, "notes": ["BoltzTraP2 interpolated the bands from 793 irreducible k-points. The sums over the Fermi surface are at 300 K, without spin–orbit coupling. The plasma frequency is Drude's, unscreened. All electrons are taken to have one mean free path λ, which isn't calculated. Correlations that make electrons heavier are left out.", "The remaining notes are on the crystal's structure and ground state.", "Tb is calculated as trivalent, with its 4f electrons held in the core, so their moment and levels are left out. Its PAW file is pslibrary's, regenerated with an added f projector that was set by agreement with VASP.", "The ground state's values with spin–orbit coupling are our DFT code's without it, plus the changes that VASP finds in r²SCAN, since our DFT code can't add it with our PAW files that hold 4f electrons in the core."], "values": {"plasma_frequency_eV": 3.23, "rms_fermi_velocity_1e5_m_per_s": 5.22, "resistivity_times_mean_free_path_1e-16_ohm_m2": 26.1, "lowest_plasma_frequency_eV": 2.28, "highest_plasma_frequency_eV": 4.54, "resistivity_times_mean_free_path_along_best_axis_1e-16_ohm_m2": 13.4, "resistivity_times_mean_free_path_along_worst_axis_1e-16_ohm_m2": 53.1}, "structure": {"cell": {"a": 4.27, "b": 8.844, "c": 16.072}, "sites": [["Tb", "4g", 0, 0.2397, 0], ["Tb", "4i", 0, 0, 0.206], ["Ir", "8l", 0, 0.2484, 0.3547], ["Ge", "4i", 0, 0, 0.4225], ["Ge", "4j", 0.5, 0, 0.0767], ["Ge", "8l", 0, 0.3458, 0.201]], "relaxed_in": "r²SCAN", "starting_structure": "a measured one from the Crystallography Open Database"}, "ground_state": {"method": "r²SCAN", "program": "our DFT code", "energy_above_hull_meV_per_atom": 0, "magnetic_order_without_4f_moments": "none"}, "notes_on_the_results": {"notes": ["The plasma frequency is 4.54 eV along a, 2.36 along c and 2.28 along b, with a root mean square of 3.23. On their own k-mesh, these sums have 0.28 states per eV and atom at the Fermi level.", "The resistivity times λ is 13.4 × 10⁻¹⁶ Ω m² along a, 46.7 along c and 53.1 along b, with a harmonic mean of 26.1."]}, "run_times": {"this_property": ["Our DFT code, r²SCAN single point with band energies, 7 runs (16 atoms, 160 k-points): from 13 s (bands at 60 k-points) to 53 s (bands at 320 k-points) on 16 vCPUs (AMD EPYC), summing to 4.8 min.", "BoltzTraP2, band interpolation and Boltzmann transport, 4 runs (16 atoms, 7 bands): from 3 s (60 irreducible k-points) to 9 s (793 irreducible k-points) on 4 vCPUs (AMD EPYC), summing to 23 s.", "Together these used 78 vCPU-minutes."]}}